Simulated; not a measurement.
{"formula": "Fe5Ir", "space_group": "Cmmm", "property": "Mössbauer parameters", "of": {"nucleus": "193Ir"}, "method": {"name": "r²SCAN", "program": "dft", "known_error": "These runs use the DFT code's usual PAW data, as the ground state did."}, "notes": ["The hyperfine field rests on the calculated magnetic order, leaves out its orbital and dipolar parts, which can be as large, and isn't given as a value. It has hardly been tested at this nucleus, and may be several times off.", "Spin–orbit coupling is left out, which can move the gradients at and beside Ir. In our tests it moved some heavy elements' by next to nothing, and Bi's in Bi₂Se₃ by over half.", "The gradients are those of the magnetic state, whose order, uneven filling of the orbitals or slight distortion can give a site a gradient or an asymmetry that the structure's symmetry forbids.", "The remaining notes are on the crystal's structure and ground state.", "r²SCAN puts the magnetic metals Cr, Fe and Co too low in energy beside many of their compounds, so one that has been made can seem unstable, most of all where that element is among its competing phases.", "The magnetic orders were compared without spin–orbit coupling, which is strong on Ir, and can change which is lowest.", "r²SCAN can give a metal moments that are too large, or that the real one lacks, and can choose the wrong order."], "caution": "The crystal's structure or ground state is in some doubt; see the notes after the results.", "values": {"sites": {"Ir": {"isomer_shift_mm_per_s": 0.78, "quadrupole_splitting_mm_per_s": 0.54, "Vzz_1e21_V_per_m2": 3.47, "asymmetry": 0.3, "Vzz_axis": "along a", "contact_hyperfine_field_T": null}}}, "structure": {"cell": {"a": 2.899, "b": 12.364, "c": 4.148}, "sites": [["Fe", "2a", 0, 0, 0], ["Fe", "4i", 0, 0.3316, 0], ["Fe", "4j", 0, 0.1701, 0.5], ["Ir", "2c", 0.5, 0, 0.5]], "relaxed_in": "r²SCAN", "starting_structure": "a calculated one from the Alexandria database"}, "ground_state": {"method": "r²SCAN", "program": "dft", "energy_above_hull_meV_per_atom": 7, "magnetic_order": "ferromagnetic"}, "notes_on_the_results": {"notes": ["The parameters are for atoms at rest. Velocities are for the γ ray of 73 keV. The splitting has the sign of eQVzz, for the ground level's tabulated quadrupole moment Q of +751 mb (Stone, IAEA, INDC(NDS)-0833, 2021).", "At Ir the calculation gives a contact hyperfine field of −150.1 T, counted as positive along the crystal's net spin moment.", "By Löwdin's projections in the DFT code, Ir's d orbitals hold 8.13 electrons, and dxy + dx²−y² − (dxz + dyz)/2 − dz² is +0.06, with z along the axis of Vzz. These counts move charge from anions to cations, so they compare only between sites with like neighbours, and to about 0.03 electron. A positive imbalance makes Vzz more positive, but uneven p orbitals, which aren't counted, often outweigh it.", "The isomer shift is against Ir metal, from the density at the nucleus by a straight line that is fitted to the measured shifts of 7 sites. So few sites make the known error itself unsure, and five of them are complex ions, which we calculated in salts of our own choice.", "The remaining notes are on the crystal's structure and ground state.", "The crystal's relaxation moved far from the starting structure.", "The crystal's relaxation began in space group Amm2 with 6 atoms in the primitive cell, and ended within 0.03 Å of the higher symmetry of space group Cmmm.", "Another structure of this formula, one from Alexandria in space group Cmmm too but with its atoms arranged differently, lies 6 meV per atom below the crystal."]}, "run_times": {"this_property": ["r²SCAN single point with electric field gradients (6 atoms, 5,390 k-points, spin-polarised): 77 s on 16 vCPUs (Intel Xeon).", "r²SCAN single point with electric field gradients on a coarser k-mesh as a check (6 atoms, 2,880 k-points, spin-polarised): 69 s on 16 vCPUs (Intel Xeon).", "r²SCAN single point (6 atoms, 1,296 k-points, spin-polarised): 99 s on 4 vCPUs (AMD EPYC).", "Together these used 46 vCPU-minutes."]}}